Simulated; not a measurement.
{"material": "ZrCu₅ on Ge(111)", "family": "metallic compounds on silicon and germanium", "design": {"semiconductor": "Ge", "face": "(111)", "contact": "ZrCu5"}, "name": "ZrCu₅ on Ge(111)", "semiconductor": "Ge", "semiconductor_face": "(111)", "contact": "ZrCu5", "contact_structure": "relaxed from COD 1524372", "contact_space_group": "F-43m", "spin": "none, so any magnetic order is left out", "terminating_element": null, "segregated_element": null, "method": "Periodic cells of alternating semiconductor and contact, each with two interfaces and its own orientation of the contact, which takes the strain. The learned potential PET-MAD chose each cell's endings and arrangement. Our DFT code then relaxed all but the semiconductor's middle in r²SCAN (PAW, 480 eV). A barrier joins r²SCAN's Fermi level to the bulk's HSE06 band edges through the electrostatic potential in that middle, with spin–orbit coupling in the valence edge. It and the interface energy are means of the cell's two interfaces. The interface energy is against the bulk semiconductor and the strained contact, whose strain energy is the learned potential's, at the chemical potentials given, which are in the middle of any range that is left free, and against the pure element for any added atoms. That with no reservoir has each cell at the potentials that favour it least, of those that the two crystals allow. A relaxation has settled once its forces are under 0.12 eV/Å and the next step promises under 0.03 eV, or once they are under 0.35 eV/Å and two steps have gained under 0.03 eV.", "check_against_measurements": {"summary": "This method failed its comparison with measurements on such contacts. Against published barriers of 12 compound contacts on Si and Ge, half of them sputtered nitrides and most with one reading, it was 0.30 eV off (root mean square). The difference between two contacts was 0.36 eV off, which is worse than the 0.26 eV of predicting none, and had the right sign in only 7 of 18 pairs that differ by 0.2 eV or more. Three of the nitrides, including the worst miss, had an amorphous layer at the interface, which the calculation lacks, but it fails without them too. SiGe and interface energies are unchecked. So these values are this method's, and aren't known to be a real contact's.", "properties": {}}, "known_limit": "In the comparison with measurements, six of the seven contacts on Ge whose electron barriers were calculated under 0.35 eV measure 0.49 to 0.60 eV. So a low calculated electron barrier on Ge, or a high one for holes, is probably not a real contact's.", "notes": ["every interface is clean and at 0 K; the search lets the outer 3 to 4 Å of each crystal mix, which for a reactive metal can take up most or all of the contact, as that may be only 11 Å thick", "the search is short and can miss the lowest arrangement, and the barriers have no image lowering or band bending", "the k-mesh is shifted to leave out the zone's centre, so states at a band's very edge aren't sampled; a negative barrier means that the Fermi level lies in the band, and its size is rough", "VASP supplied the band edges' small steps from the k-mesh to the true extrema, and the spin–orbit shift"], "caution": "Some of these results are doubtful; see the notes after them.", "electron_barrier_eV": 0.3, "hole_barrier_eV": 0.35, "hse06_band_gap_eV": 0.65, "interface_energy_J_per_m2": 0.27, "interface_energy_with_no_reservoir_J_per_m2": 0.56, "values_are": "means over the cells", "cells_without_a_result": 0, "barrier_standard_error_eV": 0.1, "barrier_standard_error_is": "from the 0.14 eV by which such a contact's cells usually scatter", "chemical_potentials_against_the_elements_eV": {"Ge": 0.0, "Zr": -0.41, "Cu": -0.08}, "cells": [{"contact_face": "(100)", "contact_strains_percent": [1.9, -2.0], "area_angstrom2": 69.7, "formula": "Cu61Ge75Zr18", "electron_barrier_eV": 0.35, "hole_barrier_eV": 0.3, "interface_energy_J_per_m2": 0.29, "depth_of_the_deepest_atom_whose_bonding_differs_from_the_bulks_angstrom": 4.2, "k_mesh": [4, 4, 1], "largest_force_eV_per_angstrom": 0.081, "relaxation_settled": true, "thickest_mixed_layer_angstrom": 3.9, "contact_atoms": 79, "contact_atoms_over_3.6_angstrom_from_the_semiconductors": 40, "structure_from_the_learned_potential": {"lattice_angstrom": [[0.0, 6.951, 0.0], [-10.033, -3.476, 0.0], [3.741, 1.014, 39.408]], "species": ["Cu", "Cu", "Cu", "Cu", "Cu", "Cu", "Cu", "Cu", "Cu", "Cu", "Cu", "Cu", "Ge", "Cu", "Ge", "Cu", "Ge", "Zr", "Zr", "Zr", "Ge", "Cu", "Ge", "Zr", "Ge", "Ge", "Ge", "Ge", "Ge", "Zr", "Ge", "Ge", "Ge", "Ge", "Ge", "Ge", "Ge", "Ge", "Ge", "Ge", "Ge", "Ge", "Ge", "Ge", "Ge", "Ge", "Ge", "Ge", "Ge", "Ge", "Ge", "Ge", "Ge", "Ge", "Ge", "Ge", "Ge", "Ge", "Ge", "Ge", "Ge", "Ge", "Ge", "Ge", "Ge", "Ge", "Ge", "Ge", "Ge", "Ge", "Ge", "Ge", "Ge", "Ge", "Ge", "Ge", "Ge", "Ge", "Ge", "Ge", "Ge", "Ge", "Ge", "Ge", "Ge", "Ge", "Ge", "Ge", "Ge", "Ge", "Zr", "Ge", "Zr", "Zr", "Cu", "Ge", "Ge", "Ge", "Zr", "Cu", "Cu", "Ge", "Cu", "Cu", "Cu", "Cu", "Cu", "Cu", "Cu", "Cu", "Cu", "Cu", "Cu", "Cu", "Cu", "Zr", "Zr", "Zr", "Cu", "Cu", "Cu", "Cu", "Cu", "Cu", "Cu", "Cu", "Cu", "Cu", "Cu", "Cu", "Cu", "Cu", "Cu", "Zr", "Zr", "Zr", "Cu", "Cu", "Cu", "Cu", "Cu", "Cu", "Cu", "Cu", "Cu", "Cu", "Cu", "Cu", "Cu", "Cu", "Cu", "Zr", "Zr", "Zr"], "cartesian_positions_angstrom": [[-0.493, 1.379, -16.305], [-3.804, 4.826, -16.227], [-8.772, -0.409, -16.271], [-5.333, 2.936, -16.157], [-2.032, -0.532, -16.141], [-7.028, 1.279, -16.042], [-4.556, 0.41, -15.74], [-1.165, 3.815, -15.784], [-7.928, 3.992, -15.684], [-9.054, 1.42, -14.624], [-7.052, -0.727, -14.53], [-2.361, 1.169, -14.447], [-5.501, 4.418, -14.302], [-3.234, 3.407, -14.377], [-0.042, 0.083, -14.406], [-3.709, -0.865, -13.756], [-1.533, 4.995, -13.679], [-5.149, 1.642, -13.37], [-0.038, 2.614, -13.394], [-7.769, 3.631, -12.856], [-7.737, 0.754, -12.782], [-5.924, -1.04, -12.232], [-2.688, 2.29, -12.228], [-1.17, -0.054, -11.759], [-3.904, 0.022, -11.29], [-5.461, 3.774, -11.201], [-8.334, -1.09, -11.144], [-1.011, 4.101, -11.099], [-8.935, 2.387, -10.707], [-6.43, 1.301, -10.418], [-3.989, 0.029, -8.739], [-1.936, 3.543, -8.773], [-5.997, 3.552, -8.672], [-8.155, -0.074, -8.678], [-0.01, -0.02, -8.688], [-1.994, 1.231, -7.863], [-3.959, 4.65, -7.84], [-8.049, -2.345, -7.77], [-5.993, 1.158, -7.738], [-0.039, 4.655, -7.735], [-8.027, -2.317, -5.325], [-4.013, 4.634, -5.325], [-6.02, 1.158, -5.325], [0.0, 4.634, -5.325], [-2.007, 1.158, -5.325], [-6.02, -1.158, -4.506], [-2.007, 5.793, -4.506], [-4.013, 2.317, -4.506], [-8.027, 2.317, -4.506], [0.0, 2.317, -4.506], [-6.02, -1.158, -2.048], [-2.007, 5.793, -2.048], [-4.013, 2.317, -2.048], [-8.027, 2.317, -2.048], [0.0, 2.317, -2.048], [-4.013, 0.0, -1.229], [0.0, 6.951, -1.229], [-2.007, 3.476, -1.229], [-6.02, 3.476, -1.229], [-8.027, 0.0, -1.229], [-4.013, 0.0, 1.229], [0.0, 6.951, 1.229], [-2.007, 3.476, 1.229], [-6.02, 3.476, 1.229], [-8.027, 0.0, 1.229], [-2.007, 1.158, 2.048], [-8.027, -2.317, 2.048], [0.0, 4.634, 2.048], [-4.013, 4.634, 2.048], [-6.02, 1.158, 2.048], [-2.007, 1.158, 4.506], [-8.027, -2.317, 4.506], [0.0, 4.634, 4.506], [-4.013, 4.634, 4.506], [-6.02, 1.158, 4.506], [0.0, 2.317, 5.325], [-6.02, -1.158, 5.325], [-8.027, 2.317, 5.325], [-2.007, 5.793, 5.325], [-4.013, 2.317, 5.325], [-6.014, -1.186, 7.755], [-3.989, 2.408, 7.747], [-1.946, 5.802, 7.813], [-8.054, 2.302, 7.794], [-0.064, 2.248, 7.834], [-3.998, 0.049, 8.593], [-8.046, -0.056, 8.655], [-6.048, 3.464, 8.77], [-2.021, 3.444, 8.864], [0.048, 6.927, 8.896], [-5.836, -0.688, 10.56], [-7.338, 1.606, 10.702], [-4.21, 2.162, 10.63], [-2.421, 5.644, 10.655], [-8.713, -1.188, 10.756], [-1.455, 1.454, 10.832], [-0.352, 4.108, 11.463], [-6.904, 4.088, 11.618], [-9.424, 3.142, 11.76], [-2.403, 3.222, 12.466], [-4.683, 4.214, 12.52], [-4.122, -0.225, 12.587], [-8.28, 0.465, 12.714], [-6.182, 2.031, 12.776], [-10.024, -1.277, 12.844], [-1.886, 0.445, 12.936], [-0.802, 4.956, 13.841], [-7.656, -1.985, 13.86], [-4.033, 1.752, 13.938], [-8.298, 2.322, 14.386], [-10.041, -2.984, 14.519], [-6.694, 0.525, 14.55], [-5.097, -1.228, 14.523], [-3.322, 4.108, 14.555], [-1.638, 2.293, 14.651], [-9.186, -0.278, 15.418], [-5.857, 3.206, 15.416], [-2.567, -0.303, 15.43], [-5.048, 0.599, 16.262], [-1.69, 4.08, 16.275], [-8.369, 4.033, 16.235], [-6.679, -1.162, 16.285], [-3.333, 2.341, 16.316], [-9.974, 2.286, 16.232], [-7.522, 1.459, 17.146], [-4.184, 4.909, 17.17], [-0.832, 1.423, 17.118], [-6.671, 4.054, 17.983], [-3.337, 0.562, 17.992], [-10.02, 0.568, 17.977], [-5.036, 2.316, 17.998], [-1.667, 5.805, 17.977], [-8.387, -1.174, 17.982], [-9.195, 3.18, 18.811], [-5.854, -0.29, 18.826], [-2.499, 3.184, 18.854], [-5.014, 4.048, 19.696], [-1.682, 0.574, 19.692], [-8.389, 0.58, 19.675], [-6.697, 2.331, 19.682], [-3.312, 5.768, 19.694], [-10.03, -1.165, 19.694], [-7.525, -2.013, 20.521], [-4.182, 1.438, 20.514], [-0.838, 4.923, 20.527], [-6.655, 0.579, 21.351], [-3.306, 4.042, 21.478], [-9.978, -2.899, 21.408], [-5.027, -1.157, 21.406], [-1.731, 2.292, 21.432], [-8.4, 2.305, 21.425], [-9.223, -0.308, 22.231], [-5.83, 3.201, 22.201], [-2.516, -0.29, 22.234]]}, "structure_relaxed_in_r2scan": {"lattice_angstrom": [[0.0, 6.951, 0.0], [-10.033, -3.476, 0.0], [3.708, 1.031, 39.53]], "species": ["Cu", "Cu", "Cu", "Cu", "Cu", "Cu", "Cu", "Cu", "Cu", "Cu", "Cu", "Cu", "Ge", "Cu", "Ge", "Cu", "Ge", "Zr", "Zr", "Zr", "Ge", "Cu", "Ge", "Zr", "Ge", "Ge", "Ge", "Ge", "Ge", "Zr", "Ge", "Ge", "Ge", "Ge", "Ge", "Ge", "Ge", "Ge", "Ge", "Ge", "Ge", "Ge", "Ge", "Ge", "Ge", "Ge", "Ge", "Ge", "Ge", "Ge", "Ge", "Ge", "Ge", "Ge", "Ge", "Ge", "Ge", "Ge", "Ge", "Ge", "Ge", "Ge", "Ge", "Ge", "Ge", "Ge", "Ge", "Ge", "Ge", "Ge", "Ge", "Ge", "Ge", "Ge", "Ge", "Ge", "Ge", "Ge", "Ge", "Ge", "Ge", "Ge", "Ge", "Ge", "Ge", "Ge", "Ge", "Ge", "Ge", "Ge", "Zr", "Ge", "Zr", "Zr", "Cu", "Ge", "Ge", "Ge", "Zr", "Cu", "Cu", "Ge", "Cu", "Cu", "Cu", "Cu", "Cu", "Cu", "Cu", "Cu", "Cu", "Cu", "Cu", "Cu", "Cu", "Zr", "Zr", "Zr", "Cu", "Cu", "Cu", "Cu", "Cu", "Cu", "Cu", "Cu", "Cu", "Cu", "Cu", "Cu", "Cu", "Cu", "Cu", "Zr", "Zr", "Zr", "Cu", "Cu", "Cu", "Cu", "Cu", "Cu", "Cu", "Cu", "Cu", "Cu", "Cu", "Cu", "Cu", "Cu", "Cu", "Zr", "Zr", "Zr"], "cartesian_positions_angstrom": [[-0.471, 1.39, -16.397], [-3.765, 4.834, -16.303], [-8.732, -0.416, -16.273], [-5.27, 2.931, -16.29], [-2.014, -0.489, -16.372], [-7.01, 1.281, -16.177], [-4.545, 0.432, -15.89], [-1.143, 3.776, -15.916], [-7.824, 3.914, -15.727], [-9.081, 1.502, -14.688], [-6.809, -0.657, -14.627], [-2.378, 1.079, -14.577], [-5.607, 4.274, -14.352], [-3.254, 3.346, -14.455], [0.091, 0.272, -14.43], [-3.882, -0.909, -13.935], [-1.629, 5.178, -14.147], [-5.2, 1.592, -13.49], [-0.291, 2.757, -13.32], [-7.804, 3.732, -12.735], [-7.782, 0.747, -12.879], [-5.931, -1.038, -12.265], [-2.782, 2.124, -12.294], [-1.278, -0.27, -12.01], [-3.914, -0.111, -11.307], [-5.476, 3.775, -11.177], [-8.418, -0.926, -11.15], [-1.018, 4.028, -10.998], [-9.092, 2.458, -10.657], [-6.52, 1.307, -10.518], [-4.025, 0.031, -8.754], [-1.93, 3.532, -8.724], [-5.989, 3.525, -8.67], [-8.152, -0.017, -8.624], [0.039, -0.005, -8.598], [-2.009, 1.2, -7.862], [-3.968, 4.652, -7.838], [-8.003, -2.313, -7.76], [-6.012, 1.152, -7.756], [-0.036, 4.661, -7.697], [-8.027, -2.317, -5.325], [-4.013, 4.634, -5.325], [-6.02, 1.158, -5.325], [0.0, 4.634, -5.325], [-2.007, 1.158, -5.325], [-6.02, -1.158, -4.506], [-2.007, 5.793, -4.506], [-4.013, 2.317, -4.506], [-8.027, 2.317, -4.506], [0.0, 2.317, -4.506], [-6.02, -1.158, -2.048], [-2.007, 5.793, -2.048], [-4.013, 2.317, -2.048], [-8.027, 2.317, -2.048], [0.0, 2.317, -2.048], [-4.013, 0.0, -1.229], [0.0, 6.951, -1.229], [-2.007, 3.476, -1.229], [-6.02, 3.476, -1.229], [-8.027, 0.0, -1.229], [-4.013, 0.0, 1.229], [0.0, 6.951, 1.229], [-2.007, 3.476, 1.229], [-6.02, 3.476, 1.229], [-8.027, 0.0, 1.229], [-2.007, 1.158, 2.048], [-8.027, -2.317, 2.048], [0.0, 4.634, 2.048], [-4.013, 4.634, 2.048], [-6.02, 1.158, 2.048], [-2.007, 1.158, 4.506], [-8.027, -2.317, 4.506], [0.0, 4.634, 4.506], [-4.013, 4.634, 4.506], [-6.02, 1.158, 4.506], [0.0, 2.317, 5.325], [-6.02, -1.158, 5.325], [-8.027, 2.317, 5.325], [-2.007, 5.793, 5.325], [-4.013, 2.317, 5.325], [-6.014, -1.206, 7.722], [-3.988, 2.371, 7.75], [-1.906, 5.821, 7.773], [-8.044, 2.287, 7.804], [-0.07, 2.229, 7.824], [-3.964, 0.012, 8.579], [-8.041, -0.084, 8.674], [-6.034, 3.454, 8.779], [-2.013, 3.421, 8.874], [0.066, 6.903, 8.938], [-5.711, -0.834, 10.487], [-7.271, 1.446, 10.774], [-4.228, 2.154, 10.65], [-2.344, 5.69, 10.574], [-8.512, -1.116, 10.928], [-1.451, 1.519, 10.89], [-0.32, 4.079, 11.45], [-6.866, 4.012, 11.547], [-9.396, 3.156, 11.8], [-2.417, 3.231, 12.526], [-4.711, 4.198, 12.57], [-4.052, -0.304, 12.607], [-8.339, 0.528, 12.831], [-6.239, 2.101, 12.882], [-10.022, -1.26, 12.883], [-1.843, 0.41, 12.954], [-0.821, 4.949, 13.854], [-7.666, -1.978, 13.872], [-4.046, 1.729, 13.924], [-8.303, 2.364, 14.428], [-10.057, -2.973, 14.544], [-6.734, 0.562, 14.631], [-5.133, -1.212, 14.523], [-3.354, 4.115, 14.595], [-1.647, 2.294, 14.672], [-9.21, -0.293, 15.467], [-5.875, 3.21, 15.473], [-2.576, -0.286, 15.472], [-5.052, 0.601, 16.278], [-1.709, 4.088, 16.28], [-8.39, 4.048, 16.262], [-6.678, -1.167, 16.301], [-3.346, 2.341, 16.326], [-9.986, 2.293, 16.249], [-7.536, 1.455, 17.156], [-4.185, 4.924, 17.158], [-0.857, 1.449, 17.153], [-6.685, 4.065, 18.013], [-3.357, 0.577, 18.017], [-10.036, 0.582, 17.993], [-5.05, 2.323, 18.02], [-1.685, 5.808, 17.992], [-8.393, -1.172, 18.0], [-9.205, 3.191, 18.814], [-5.858, -0.276, 18.85], [-2.534, 3.196, 18.868], [-5.038, 4.073, 19.719], [-1.705, 0.593, 19.689], [-8.389, 0.587, 19.677], [-6.7, 2.329, 19.702], [-3.327, 5.774, 19.714], [-10.044, -1.164, 19.686], [-7.532, -2.018, 20.587], [-4.194, 1.452, 20.576], [-0.848, 4.933, 20.581], [-6.636, 0.595, 21.384], [-3.317, 4.06, 21.504], [-10.015, -2.906, 21.393], [-5.031, -1.151, 21.468], [-1.749, 2.31, 21.428], [-8.431, 2.289, 21.42], [-9.223, -0.311, 22.178], [-5.85, 3.202, 22.205], [-2.519, -0.28, 22.214]]}}, {"contact_face": "(111)", "contact_strains_percent": [-4.0, -4.0], "area_angstrom2": 55.8, "formula": "Cu48Ge58Zr15", "electron_barrier_eV": 0.24, "hole_barrier_eV": 0.41, "interface_energy_J_per_m2": 0.25, "rough_electron_barriers_at_the_semiconductors_upper_and_lower_faces_from_the_field_in_its_middle_eV": [0.36, 0.13], "depth_of_the_deepest_atom_whose_bonding_differs_from_the_bulks_angstrom": 4.1, "k_mesh": [4, 4, 1], "largest_force_eV_per_angstrom": 0.072, "relaxation_settled": true, "thickest_mixed_layer_angstrom": 2.6, "contact_atoms": 63, "contact_atoms_over_3.6_angstrom_from_the_semiconductors": 31, "structure_from_the_learned_potential": {"lattice_angstrom": [[8.027, 0.0, 0.0], [-4.013, 6.951, 0.0], [3.127, 1.124, 38.202]], "species": ["Cu", "Cu", "Cu", "Cu", "Cu", "Cu", "Cu", "Cu", "Cu", "Cu", "Cu", "Cu", "Cu", "Cu", "Ge", "Ge", "Ge", "Zr", "Cu", "Ge", "Zr", "Zr", "Zr", "Ge", "Ge", "Ge", "Ge", "Ge", "Ge", "Ge", "Ge", "Ge", "Ge", "Ge", "Ge", "Ge", "Ge", "Ge", "Ge", "Ge", "Ge", "Ge", "Ge", "Ge", "Ge", "Ge", "Ge", "Ge", "Ge", "Ge", "Ge", "Ge", "Ge", "Ge", "Ge", "Ge", "Ge", "Ge", "Ge", "Ge", "Ge", "Ge", "Ge", "Ge", "Ge", "Ge", "Ge", "Ge", "Ge", "Ge", "Ge", "Zr", "Zr", "Ge", "Ge", "Ge", "Ge", "Cu", "Cu", "Ge", "Cu", "Zr", "Ge", "Zr", "Zr", "Cu", "Cu", "Cu", "Cu", "Cu", "Cu", "Cu", "Cu", "Cu", "Cu", "Cu", "Cu", "Cu", "Cu", "Cu", "Zr", "Zr", "Zr", "Cu", "Cu", "Cu", "Cu", "Cu", "Cu", "Cu", "Cu", "Cu", "Cu", "Cu", "Cu", "Cu", "Cu", "Cu", "Zr", "Zr", "Zr"], "cartesian_positions_angstrom": [[-1.524, 3.553, -15.028], [-1.497, 5.985, -15.067], [2.594, 3.759, -14.933], [4.565, 0.181, -14.825], [2.638, 6.063, -14.732], [2.552, 1.365, -14.65], [0.479, 2.51, -14.649], [4.633, 4.768, -14.148], [6.428, 1.357, -13.817], [0.658, 0.238, -13.655], [0.525, 4.867, -13.658], [4.261, 2.436, -13.179], [-1.548, 5.942, -12.694], [-1.57, 3.518, -12.63], [2.035, 3.29, -12.623], [4.582, 0.042, -12.339], [-0.007, 1.831, -11.924], [3.171, 6.007, -11.884], [3.548, 3.371, -10.798], [-2.547, 4.819, -10.833], [2.316, 0.919, -10.744], [0.266, 4.561, -10.686], [5.716, 1.604, -10.466], [3.903, 6.844, -8.979], [2.144, 3.367, -8.802], [-0.002, 6.942, -8.686], [-1.949, 3.627, -8.559], [1.894, 1.085, -7.831], [0.148, 4.623, -7.769], [3.976, 4.67, -7.76], [6.068, 1.16, -7.761], [2.007, 1.158, -5.325], [0.0, 4.634, -5.325], [6.02, 1.158, -5.325], [4.013, 4.634, -5.325], [4.013, 2.317, -4.506], [2.007, 5.793, -4.506], [0.0, 2.317, -4.506], [-2.007, 5.793, -4.506], [4.013, 2.317, -2.048], [2.007, 5.793, -2.048], [0.0, 2.317, -2.048], [-2.007, 5.793, -2.048], [-2.007, 3.476, -1.229], [-4.013, 6.951, -1.229], [2.007, 3.476, -1.229], [0.0, 6.951, -1.229], [6.02, 3.476, 1.229], [4.013, 6.951, 1.229], [2.007, 3.476, 1.229], [0.0, 6.951, 1.229], [0.0, 4.634, 2.048], [2.007, 1.158, 2.048], [4.013, 4.634, 2.048], [6.02, 1.158, 2.048], [0.0, 4.634, 4.506], [2.007, 1.158, 4.506], [4.013, 4.634, 4.506], [6.02, 1.158, 4.506], [2.007, 5.793, 5.325], [4.013, 2.317, 5.325], [-2.007, 5.793, 5.325], [0.0, 2.317, 5.325], [-1.994, 5.822, 7.768], [3.989, 2.225, 7.795], [2.065, 5.8, 7.774], [-0.008, 2.295, 7.792], [5.932, 3.497, 8.579], [0.037, 6.871, 8.755], [2.044, 3.391, 8.804], [0.079, -0.004, 8.867], [2.297, 5.589, 10.604], [-0.314, 2.442, 10.618], [5.168, 4.468, 10.826], [-0.475, 5.404, 11.07], [5.124, 1.156, 11.168], [2.587, 2.155, 11.317], [2.04, 3.855, 12.973], [-1.933, 5.684, 13.053], [3.604, 5.918, 13.054], [6.603, 1.236, 13.038], [4.627, 3.113, 13.193], [-0.476, 3.569, 13.149], [0.731, 6.237, 13.54], [1.2, 1.295, 13.675], [2.908, 4.741, 15.197], [4.92, 1.304, 15.282], [0.917, 3.616, 15.257], [-3.1, 5.869, 15.251], [-1.131, 4.735, 15.267], [6.925, 0.117, 15.261], [2.94, 2.448, 15.294], [2.921, 0.11, 15.302], [-1.1, 2.415, 15.282], [0.914, 5.914, 16.671], [0.91, 1.27, 16.68], [4.92, 3.591, 16.735], [-0.437, 3.586, 17.272], [3.586, 5.889, 17.241], [3.591, 1.284, 17.286], [6.264, 1.278, 17.777], [2.243, 3.591, 17.762], [-1.764, 5.906, 17.769], [4.252, 0.112, 19.298], [0.243, 2.424, 19.327], [4.267, 4.74, 19.299], [2.242, 5.909, 19.269], [2.239, 1.277, 19.315], [-1.769, 3.584, 19.352], [0.242, 4.749, 19.28], [0.248, 0.123, 19.279], [4.255, 2.441, 19.344], [6.251, 1.273, 20.707], [2.254, 3.619, 20.68], [-1.756, 5.888, 20.715], [0.854, 5.902, 21.263], [0.94, 1.279, 21.336], [4.926, 3.578, 21.375], [-0.376, 3.582, 21.852], [3.62, 5.924, 21.741], [3.561, 1.3, 21.846]]}, "structure_relaxed_in_r2scan": {"lattice_angstrom": [[8.027, 0.0, 0.0], [-4.013, 6.951, 0.0], [3.188, 1.149, 38.261]], "species": ["Cu", "Cu", "Cu", "Cu", "Cu", "Cu", "Cu", "Cu", "Cu", "Cu", "Cu", "Cu", "Cu", "Cu", "Ge", "Ge", "Ge", "Zr", "Cu", "Ge", "Zr", "Zr", "Zr", "Ge", "Ge", "Ge", "Ge", "Ge", "Ge", "Ge", "Ge", "Ge", "Ge", "Ge", "Ge", "Ge", "Ge", "Ge", "Ge", "Ge", "Ge", "Ge", "Ge", "Ge", "Ge", "Ge", "Ge", "Ge", "Ge", "Ge", "Ge", "Ge", "Ge", "Ge", "Ge", "Ge", "Ge", "Ge", "Ge", "Ge", "Ge", "Ge", "Ge", "Ge", "Ge", "Ge", "Ge", "Ge", "Ge", "Ge", "Ge", "Zr", "Zr", "Ge", "Ge", "Ge", "Ge", "Cu", "Cu", "Ge", "Cu", "Zr", "Ge", "Zr", "Zr", "Cu", "Cu", "Cu", "Cu", "Cu", "Cu", "Cu", "Cu", "Cu", "Cu", "Cu", "Cu", "Cu", "Cu", "Cu", "Zr", "Zr", "Zr", "Cu", "Cu", "Cu", "Cu", "Cu", "Cu", "Cu", "Cu", "Cu", "Cu", "Cu", "Cu", "Cu", "Cu", "Cu", "Zr", "Zr", "Zr"], "cartesian_positions_angstrom": [[-1.579, 3.5, -15.03], [-1.54, 5.946, -15.039], [2.563, 3.732, -14.934], [4.52, 0.167, -14.782], [2.596, 6.034, -14.701], [2.499, 1.336, -14.724], [0.447, 2.512, -14.602], [4.6, 4.737, -14.068], [6.397, 1.327, -13.799], [0.634, 0.242, -13.636], [0.478, 4.843, -13.647], [4.206, 2.358, -13.206], [-1.579, 5.946, -12.688], [-1.607, 3.506, -12.637], [2.034, 3.328, -12.6], [4.567, -0.037, -12.311], [-0.028, 1.863, -11.884], [3.177, 6.047, -11.798], [3.564, 3.369, -10.822], [-2.551, 4.829, -10.822], [2.308, 0.911, -10.71], [0.196, 4.537, -10.617], [5.669, 1.597, -10.499], [3.869, 6.857, -9.016], [2.225, 3.311, -8.816], [0.055, 6.942, -8.686], [-1.897, 3.641, -8.54], [1.911, 1.035, -7.818], [0.235, 4.622, -7.757], [4.005, 4.682, -7.771], [6.106, 1.217, -7.75], [2.007, 1.158, -5.325], [0.0, 4.634, -5.325], [6.02, 1.158, -5.325], [4.013, 4.634, -5.325], [4.013, 2.317, -4.506], [2.007, 5.793, -4.506], [0.0, 2.317, -4.506], [-2.007, 5.793, -4.506], [4.013, 2.317, -2.048], [2.007, 5.793, -2.048], [0.0, 2.317, -2.048], [-2.007, 5.793, -2.048], [-2.007, 3.476, -1.229], [-4.013, 6.951, -1.229], [2.007, 3.476, -1.229], [0.0, 6.951, -1.229], [6.02, 3.476, 1.229], [4.013, 6.951, 1.229], [2.007, 3.476, 1.229], [0.0, 6.951, 1.229], [0.0, 4.634, 2.048], [2.007, 1.158, 2.048], [4.013, 4.634, 2.048], [6.02, 1.158, 2.048], [0.0, 4.634, 4.506], [2.007, 1.158, 4.506], [4.013, 4.634, 4.506], [6.02, 1.158, 4.506], [2.007, 5.793, 5.325], [4.013, 2.317, 5.325], [-2.007, 5.793, 5.325], [0.0, 2.317, 5.325], [-2.016, 5.795, 7.777], [3.956, 2.213, 7.8], [2.086, 5.826, 7.74], [0.025, 2.327, 7.786], [5.917, 3.465, 8.559], [0.032, 6.838, 8.722], [2.05, 3.484, 8.803], [0.067, 0.044, 8.843], [2.173, 5.788, 10.591], [0.101, 2.533, 10.676], [5.16, 4.239, 10.818], [-0.478, 5.334, 11.088], [5.09, 1.33, 11.217], [2.638, 1.86, 11.511], [2.032, 3.838, 12.911], [-2.013, 5.651, 12.967], [3.522, 5.933, 13.055], [6.586, 1.251, 13.037], [4.626, 3.16, 13.388], [-0.449, 3.543, 13.182], [0.649, 6.258, 13.586], [1.187, 1.263, 13.802], [2.887, 4.747, 15.18], [4.912, 1.293, 15.362], [0.918, 3.629, 15.27], [-3.106, 5.854, 15.241], [-1.135, 4.747, 15.249], [6.912, 0.12, 15.275], [2.929, 2.448, 15.386], [2.911, 0.115, 15.42], [-1.111, 2.42, 15.317], [0.918, 5.904, 16.721], [0.893, 1.274, 16.758], [4.93, 3.605, 16.728], [-0.422, 3.601, 17.298], [3.59, 5.896, 17.255], [3.592, 1.292, 17.373], [6.254, 1.292, 17.811], [2.254, 3.598, 17.796], [-1.769, 5.894, 17.796], [4.249, 0.123, 19.394], [0.248, 2.436, 19.389], [4.263, 4.749, 19.35], [2.238, 5.925, 19.319], [2.24, 1.284, 19.418], [-1.77, 3.596, 19.409], [0.241, 4.763, 19.339], [0.25, 0.135, 19.323], [4.26, 2.444, 19.419], [6.271, 1.285, 20.812], [2.265, 3.636, 20.753], [-1.76, 5.902, 20.786], [0.854, 5.911, 21.346], [0.933, 1.286, 21.422], [4.914, 3.593, 21.437], [-0.38, 3.588, 21.884], [3.61, 5.917, 21.792], [3.558, 1.302, 21.921]]}}], "notes_on_the_results": {"notes": ["at electron barriers under 0.28 eV the Fermi level is inside r²SCAN's own conduction band, whose electrons may hold the barrier up", "in all of its cells the two crystals have mixed, so the interface isn't abrupt: the barrier there is that of the mixed layer found, and not of the contact's own crystal and face, and the interface energy includes the heat of that reaction, as far as this thin cell and short search let it go", "the search could add or remove atoms at the chemical potentials given, as if from a reservoir, and the interface energy includes what that gained; had the two crystals been their only source, with pure elements left over, the same cells would give 0.56 J/m², or less if those elements reacted in turn"]}, "run_times": ["structure search with the learned potential PET-MAD, 2 runs (121 to 154 atoms): 671 to 817 s each on 16 vCPUs (AMD EPYC).", "r²SCAN relaxation in our DFT code, 2 runs (121 to 154 atoms): 241 to 296 s each on 16 vCPUs (AMD EPYC, Intel Xeon).", "r²SCAN single point in our DFT code (154 atoms): 948 s on 60 vCPUs (Intel Xeon).", "r²SCAN single point in our DFT code (121 atoms): 172 s on 16 vCPUs (AMD EPYC)."]}